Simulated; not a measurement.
{"formula": "CsLiCe2S4", "space_group": "Cmcm", "property": "effective masses", "method": {"name": "r²SCAN+rVV10 without spin–orbit coupling or phonons, as the bare bands' conductivity masses, averaged over each edge's carriers at 300 K", "program": "The DFT code and BoltzTraP2 26.3.1", "known_error": "We have no test on magnets or on bands as narrow as its holes', whose masses depend strongly on the functional, and whose real carriers often hop as small polarons."}, "notes": ["A carrier's mass is the harmonic mean over directions.", "The distance to the next band is the least at one k-point, among the states within 0.1 eV of the edge.", "Spin–orbit coupling splits a degenerate valence top, and can make the holes' density-of-states mass lighter.", "The moments are held in their order, which a real crystal may have lost at 300 K. Another order, even of nearly the same energy, can halve or double a heavy mass.", "Values are capped at 50 mₑ. A heavier mass is only rough, and the interpolation's noise can make it far too light.", "Coordinates of k are in the reciprocal axes of the conventional cell.", "The remaining notes are on the crystal's structure and ground state.", "r²SCAN leaves the 4f electron of trivalent Ce at the Fermi level, which can make an insulator a metal. A partly filled 4f shell has several states in r²SCAN, and a calculation can end in one that is up to 0.1 eV per atom above the lowest.", "Beside the open 4f shell of trivalent Ce, Eu or Yb, the gap in r²SCAN+rVV10 usually opens at the 4f levels, and was 4 to 8 times too narrow in our tests on five oxides.", "r²SCAN+rVV10 can choose the wrong magnetic order, or give one to a crystal that really has none."], "caution": "Some of these results are doubtful; see the notes after them.", "structure": {"cell": {"a": 4.222, "b": 14.245, "c": 14.386}, "sites": [["Cs", "4c", 0, 0.1047, 0.25], ["Li", "4c", 0, 0.8285, 0.25], ["Ce", "8f", 0, 0.3664, 0.0588], ["S", "4a", 0, 0, 0], ["S", "4c", 0, 0.4115, 0.25], ["S", "8f", 0, 0.2572, 0.6058]], "relaxed_in": "r²SCAN+rVV10", "starting_structure": "a calculated one from the Alexandria database"}, "values": {"electron_mass_mₑ": 1.0, "electron_masses_by_direction_mₑ": {"along a": 0.64, "along b": 1.1, "along c": 2.6}, "electron_density_of_states_mass_mₑ": 1.1, "effective_density_of_conduction_states_at_300_K_per_cm3": 3e+19, "conduction_bottom_at": "zone-boundary point k = (0, 1, 0)", "distance_to_the_next_conduction_band_of_its_spin_eV": 0.0, "hole_mass_mₑ": "over 50", "hole_masses_by_direction_mₑ": {"along a": 30, "along c": "over 50", "along b": "over 50"}, "hole_density_of_states_mass_mₑ": 29, "effective_density_of_valence_states_at_300_K_per_cm3": 3.9e+21, "valence_top_at": "zone-boundary point k = (0.5, 0.5, 0)", "distance_to_the_next_valence_band_of_its_spin_eV": 0.0}, "ground_state": {"method": "r²SCAN+rVV10", "program": "dft", "energy_above_hull_meV_per_atom": 0, "magnetic_order": "antiferromagnetic", "kind_of_order_is_decided_in_this_method": false}, "notes_on_the_results": {"notes": ["Holes, whose edge lies at the zone-boundary point k = (0.5, 0.5, 0): 29.9 mₑ along a, 4700 along c and 9200 along b, with a harmonic mean of 89. Their density-of-states mass, with all bands and valleys, is 29.1 mₑ. Two bands of one spin meet at the edge, to within 5 meV.", "The gap of these bands, 0.50 eV, is well under HSE06's, 2.71, so their edges may be other states than the real ones, or have other shapes.", "The conduction band may be cerium's 4f, which r²SCAN misplaces.", "The remaining notes are on the crystal's structure and ground state.", "The magnetic order is undecided, since the states that were compared may fill their orbitals differently."]}, "run_times": {"this_property": ["r²SCAN+rVV10 single point with band energies, 5 runs (16 atoms, 96 k-points, spin-polarised): from 4.1 min (bands at 320 k-points) to 10 min (bands at 100 k-points) on 16 vCPUs, summing to 40 min.", "BoltzTraP2, band interpolation and Boltzmann transport (16 atoms, 8 bands, 197 irreducible k-points): 7 s on 4 vCPUs (AMD EPYC).", "Together these used 11 vCPU-hours."]}}